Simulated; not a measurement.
{"formula": "Cu2CdSnTe4", "space_group": "I-42m", "property": "point defect", "of": {"defect": "Te vacancy"}, "method": {"name": "r²SCAN+rVV10 supercell at one k-point, searched from several starting structures in PBEsol, corrected for its size, and set against HSE06's band edges", "program": "VASP 6.6.1, with our DFT code for the band edges and the permittivity, and pydefect 0.10.1 for the correction", "known_error": "Seven anion vacancies' levels were 0.6 eV from measured ones on average; formation energies were 0.5 eV off for Schottky and Frenkel pairs, nearly all in halides, and a like calculation of neutral oxygen vacancies was 0.8 eV off."}, "notes": ["The remaining notes are on the crystal's structure and ground state.", "r²SCAN+rVV10 puts Cu's and Ag's filled d levels too high, so such a compound's gap is typically 0.6 to 1.1 eV too narrow, and can close.", "With spin–orbit coupling a gap in r²SCAN+rVV10 is usually too narrow, so it needn't be nearer the real one than the gap without."], "caution": "Some of these results are doubtful; see the notes after them.", "values": {"host_band_gap_eV": 0.71, "stable_charges": [0], "further_charges_may_be_stable": true, "transition_levels": [], "formation_energy_with_fermi_level_at_valence_band_top_eV": {"0": 1.55}, "formation_energy_with_fermi_level_in_mid_gap_eV": 1.55, "growth_for_these_energies": {"favours_the_defect": "most", "chemical_potentials_from_elements_at_0_K_eV": {"Te": -0.22}, "in_equilibrium_with": ["the phases into which the crystal would decompose, in its place", "elemental Cu", "solid CdTe from the Materials Project", "solid SnTe from the Materials Project"]}, "opposite_growth": {"chemical_potentials_from_elements_at_0_K_eV": {"Te": -0.07}, "in_equilibrium_with": ["the phases into which the crystal would decompose, in its place", "solid CdTe from the Materials Project", "solid Cu₅Sn₂Te₇ from the Materials Project", "solid Sn₄Te₅ (structure by analogy)"], "adds_to_formation_energy_eV": 0.15}}, "structure": {"cell": {"a": 6.218, "c": 12.299}, "sites": [["Cu", "4d", 0, 0.5, 0.25], ["Cd", "2a", 0, 0, 0], ["Sn", "2b", 0, 0, 0.5], ["Te", "8i", 0.2479, 0.2479, 0.358]], "relaxed_in": "r²SCAN+rVV10", "starting_structure": "a calculated one from the Materials Project"}, "ground_state": {"method": "r²SCAN+rVV10", "program": "our DFT code", "energy_above_hull_meV_per_atom": 12, "magnetic_order": "none"}, "notes_on_the_results": {"notes": ["Charges from +2 to 0 were calculated, in a supercell of 48 atoms whose images lie 11.6 Å apart. There, at one mean-value k-point, away from Γ, VASP relaxed six defect structures with PBEsol, and then, with r²SCAN+rVV10, the best at each charge that the defect held. A relaxation stops, often at its first step in the second functional, once it is predicted to gain under 4 meV more in the first or 8 meV in the second, and that gain is counted. One that runs out of steps may have up to 50 meV left. The size correction (after Kumagai and Oba) uses a static permittivity of 12.9 to 13.7 by axis, from our DFT code's perturbation theory with r²SCAN. That functional gives this crystal a direct gap of only 0.21 eV, so the permittivity is a rough one, from a coarse k-mesh that avoids the points of high symmetry.", "Aligned by the mean electrostatic potential, HSE06's valence-band top lies 0.39 eV below r²SCAN+rVV10's, and its conduction-band bottom 0.12 eV above r²SCAN+rVV10's, whose gap is 0.19 eV with the supercell's settings. Spin–orbit coupling is left out, and may narrow that gap by up to a few tenths of an eV. Unless it is said below, a deep level stays put while those edges move, so its depth changes by that edge's shift.", "The defect is neutral at every Fermi level, with no level in the gap.", "At a charge of 0, its 2 nearest Cu (at first 2.57 Å away) move about 0.55 Å outwards, its nearest Sn (at first 2.79 Å away) moves about 0.7 Å inwards, and its nearest Cd (at first 2.82 Å away) moves about 0.45 Å outwards.", "These energies put the crystal 12 meV per atom above its competing phases of other formulas, which is within the functional's error, so it is taken as level with them, which narrows the chemical potentials' range or fixes them.", "No run was made at a negative charge, since the search stops where PBEsol shows no level of the defect's own for more electrons, so such a state isn't ruled out."]}, "run_times": {"this_property": ["Our DFT code, r²SCAN single point, 2 runs (8 atoms): 9 s (36 k-points) and 13 s (144 k-points) on 4 vCPUs (AMD EPYC).", "Our DFT code, r²SCAN single point with band energies, 4 runs (8 atoms): from 9 s (5×5×5 k-mesh, bands at 3 k-points) to 23 s (5×5×5 k-mesh, bands at 61 k-points) on 4 vCPUs (AMD EPYC), summing to 54 s.", "Our DFT code, HSE06 single point with band energies, 2 runs (8 atoms, 75 k-points): 79 s (bands at 2 k-points) and 1.8 min (bands at 3 k-points) on 16 vCPUs (AMD EPYC).", "Our DFT code, HSE06 single point (8 atoms, 75 k-points): 40 s on 16 vCPUs (AMD EPYC).", "Our DFT code, r²SCAN DFPT permittivity and Born charges with their ground state (8 atoms, 32 k-points): 8.8 min on 4 vCPUs (AMD EPYC).", "Our DFT code, r²SCAN DFPT Γ-point phonons with their ground state (8 atoms, 32 k-points): 29 min on 4 vCPUs (AMD EPYC).", "pydefect, finite-size charge corrections, 3 runs: 2 to 3 s each on 4 vCPUs (AMD EPYC), summing to 7 s.", "Its runs, timed or not, include those on the perfect crystal, and any on an element, but not those behind its hull of competing phases."]}}